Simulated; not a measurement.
{"formula": "Ga3Al5", "space_group": "Fmmm", "property": "orbital make-up of the electronic states", "method": {"name": "r²SCAN, with Löwdin's projections of the states", "program": "our DFT code", "known_error": "In our tests on 61 crystals, our DFT code and VASP agreed within 0.05 eV on a centre and 1 point on a share nine times in ten, but another choice of orbitals often changes a share by 10 to 60% of itself, and typically moves a centre by 0.1 eV, or by 0.3 for an early metal's d and 0.7 for a metal's p."}, "notes": ["Our DFT code projects the states on free atoms' orbitals, made orthogonal by Löwdin's method, and our own script averages over energy, so counts and shares are approximate.", "A shell's centre is the mean energy of the middle 80% of its filled states, over all its element's atoms, and its marks are the means around their 10% and 90% points. Its count includes its share of the bonds, so a formally empty shell has one too.", "Energies are from the Fermi level, and states are counted down to −17 eV. A shell may have gaps between its marks, so its centre is a mean and needn't be a level. Weight in a distant band can pull a mark far out, and the centre too.", "Densities of states are of both spins, and are converged to about 5%, except beside narrow peaks and in dips. Those at the Fermi level are averaged over about 0.1 eV, so beside a steep edge they take in its tail.", "The rest of the states lies in shells that aren't named, such as most elements' outer s, or in no orbital, as between the atoms."], "values": {"filled_shells": {"Ga 4s": {"electrons_per_atom": 1.2, "centre_eV": -5.73, "lower_mark_eV": -10.6, "upper_mark_eV": -1.0}, "Ga 4p": {"electrons_per_atom": 2.1, "centre_eV": -4.5, "lower_mark_eV": -9.3, "upper_mark_eV": -0.9}, "Al 3p": {"electrons_per_atom": 1.9, "centre_eV": -4.77, "lower_mark_eV": -9.7, "upper_mark_eV": -0.9}}, "states_at_the_fermi_level_per_eV_per_atom": 0.39, "mean_states_per_eV_per_atom_in_ranges_from_the_fermi_level": {"−1.5 to 0 eV": 0.35, "−0.3 to 0 eV": 0.38, "0 to 0.3 eV": 0.37, "0 to 1.5 eV": 0.38}, "shares_at_the_fermi_level_percent": {"Al 3p": 39, "Ga 4p": 23, "Ga 4s": 12, "the rest": 26}, "states_at_the_fermi_level_per_eV_per_atom_of_its_element": {"Ga 4s": 0.13, "Ga 4p": 0.24, "Al 3p": 0.24}}, "structure": {"cell": {"a": 5.767, "b": 7.865, "c": 11.54}, "sites": [["Ga", "4a", 0, 0, 0], ["Ga", "8i", 0, 0, 0.2526], ["Al", "4b", 0, 0, 0.5], ["Al", "16j", 0.25, 0.25, 0.1244]], "relaxed_in": "r²SCAN", "starting_structure": "a calculated one from the Alexandria database"}, "ground_state": {"method": "r²SCAN", "program": "our DFT code", "energy_above_hull_meV_per_atom": 76, "magnetic_order": "none"}, "notes_on_the_results": {"notes": ["Within 1.5 eV of the Fermi level the density of states, per eV and atom and averaged over about 0.1 eV, is highest (0.40) at the upper end of that range. Within 1.5 eV of the Fermi level it is lowest (0.32) at the lower end of that range."]}, "run_times": {"this_property": ["Our DFT code, r²SCAN single point with density of states (8 atoms, 8×8×8 k-mesh, 15×15×15 k-mesh for the density of states): 16 s on 16 vCPUs (AMD EPYC)."]}}